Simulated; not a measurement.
{"formula": "BaAg2GeSe4", "space_group": "I222", "property": "refractive index and optical absorption", "method": {"name": "r²SCAN+rVV10 by independent particles, moved to HSE06's gap, without excitons, local fields, phonons or spin–orbit coupling", "program": "dft", "known_error": "In our tests on 54 crystals with direct gaps over 1.2 eV, it missed the refractive index measured below the gap by 3% on average, while Abbe numbers were about a quarter too high, and absorption near the edge was often only half the measured."}, "notes": ["The onsets share the error of HSE06's gap. In our tests on 80 compounds of Cu or Ag, HSE06 missed the measured gap by 0.35 eV on average, and was usually too narrow.", "Coordinates of k are in the reciprocal axes of the conventional cell.", "The remaining notes are on the crystal's structure and ground state.", "r²SCAN+rVV10 puts Cu's and Ag's filled d levels too high, so such a compound's gap is typically 0.6 to 1.1 eV too narrow, and can close."], "caution": "Some of these results are doubtful; see the notes after them.", "values": {"refractive_index_at_long_wavelengths": 2.64, "electronic_permittivity": 6.98, "refractive_index_at_589_nm": 2.92, "refractive_index_at_589_nm_by_polarisation": {"along a": 3.0, "along b": 3.0, "along c": 2.75}, "birefringence_at_long_wavelengths": 0.188, "birefringence_at_589_nm": 0.255, "abbe_number": null, "onset_of_direct_absorption_at_1_per_μm_eV": 2.24, "onset_above_band_gap_eV": 1.32, "onset_of_direct_absorption_at_10_per_μm_eV": 2.92, "direct_absorption_at_589_nm_per_μm": 0.73, "efficiency_of_an_ideal_solar_cell_0.5_μm_thick_by_direct_absorption_percent": 10.6}, "structure": {"cell": {"a": 7.049, "b": 7.289, "c": 8.21}, "sites": [["Ag", "4i", 0, 0, 0.3148], ["Ba", "2b", 0.5, 0, 0], ["Ge", "2d", 0, 0.5, 0], ["Se", "8k", 0.1928, 0.3083, 0.8376]], "relaxed_in": "r²SCAN+rVV10", "starting_structure": "a measured one from the Crystallography Open Database"}, "ground_state": {"method": "r²SCAN+rVV10", "program": "dft", "energy_above_hull_meV_per_atom": 0, "magnetic_order": "none"}, "notes_on_the_results": {"notes": ["Every transition is moved up by 0.54 eV, which makes the least direct gap 0.92 eV, as in HSE06. That is also its band gap.", "The transition across r²SCAN+rVV10's least direct gap, at the zone-boundary point k = (0, 0, 1), is weak: its Kane energy 2|p|²/m is 0.04 eV, as a mean over polarisations (0.00 along a, 0.00 along b and 0.13 along c). The first transition at that point whose mean Kane energy is 1 eV or more lies 2.07 eV higher.", "Direct absorption that is under 1 per μm, but can still matter in a thick piece, begins at the least direct gap of 0.92 eV.", "Some polarisation reaches 1 per μm at 1.92 eV, and at 2.42 eV all of them do, a spread of 0.51 eV. By axis, it is first reached at 1.92 eV along a, 2.39 eV along b and 2.42 eV along c.", "Up to 8 eV, the mean ε₂, smoothed, has peaks of 7.4 at 3.8 eV, 8.2 at 4.7 eV and 9.4 at 6.1 eV.", "Light of 589 nm lies above the direct gap, so the index there is the real part of a complex one, which we haven't tested and which can change fast with the wavelength. The mean index rises by 0.2816 from 656 to 486 nm, for an Abbe number of 6.8, which doesn't count, since the crystal absorbs at or near those wavelengths.", "Sunlight (AM1.5G) offers 52.0 mA/cm² above the band gap of 0.92 eV, of which a film 500 nm thick on a mirror, with no reflection at its front, absorbs 19.0. With only the radiative loss of a perfect absorber with that gap, a film's efficiency would be 10.6%. That is as uncertain as the absorption near the edge.", "The shift exceeds the gap that it corrects, so the strength of the absorption near the edge is uncertain."]}, "run_times": {"this_property": ["HSE06 single point with band energies (8 atoms, 4×4×4 k-mesh, bands at 1 k-point): 38 s on 16 vCPUs (AMD EPYC).", "HSE06 single point (8 atoms, 4×4×4 k-mesh): 32 s on 16 vCPUs (AMD EPYC).", "r²SCAN+rVV10 single point with independent-particle optics, 2 runs (8 atoms, 192 k-points): 26 s (1 k-point for the optics, 16 empty bands) and 30 min (44 empty bands) on 4 vCPUs (Intel Xeon 6975P-C).", "Together these used 2.4 vCPU-hours."]}}